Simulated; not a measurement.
{"formula": "NbV3O8", "space_group": "Cm", "property": "orbital make-up of the electronic states", "method": {"name": "r²SCAN+U (U = 1 eV on V), with Löwdin's projections of the states", "program": "our DFT code", "known_error": "In our tests on eleven compounds of Cr to Ni, VASP's U, which acts on other orbitals than our DFT code's, gave the d states 1 to 9 points more of the valence edge, in one made the lowest empty state another band's, and moved the d states' centre up by up to 0.4 eV and the anion's p down by up to 0.6 in the five where those were compared, while another choice of orbitals often changes a share by 10 to 60% of itself."}, "notes": ["Our DFT code projects the states on free atoms' orbitals, made orthogonal by Löwdin's method, and our own script averages over energy, so counts and shares are approximate.", "A shell's centre is the mean energy of the middle 80% of its filled states, over all its element's atoms, and its marks are the means around their 10% and 90% points. Its count includes its share of the bonds, so a formally empty shell has one too.", "What a shell has below the lowest energy that is counted, as in the 2s bands of N, O and F, is left out, so its count can be short.", "Energies are from the valence-band top, and states are counted down to −12 eV. A shell may have gaps between its marks, so its centre is a mean and needn't be a level. Weight in a distant band can pull a mark far out, and the centre too.", "The U lowers the filled states of the shell that it acts on and raises the empty ones, so these figures depend on its size.", "The shares of the highest filled and the lowest empty state are means over any states that are degenerate with them. Those within 0.3 eV can differ, since a flatter band nearby can outweigh that state.", "The rest of the states lies in shells that aren't named, such as most elements' outer s, or in no orbital, as between the atoms. Most metals' empty p shells aren't projected on, so their neighbours' counts and shares take in part of that weight.", "The remaining notes are on the crystal's structure and ground state.", "In our tests on oxides, the gap in r²SCAN with a U missed measured ones by 0.5 eV on average, and was about as often too wide as too narrow.", "r²SCAN+U can choose the wrong magnetic order, or give one to a crystal that really has none."], "caution": "The crystal's structure or ground state is in some doubt; see the notes after the results.", "values": {"filled_shells": {"Nb 4d": {"electrons_per_atom": 2.5, "centre_eV": -5.8, "lower_mark_eV": -7.1, "upper_mark_eV": -3.1}, "V 3d": {"electrons_per_atom": 3.0, "centre_eV": -3.21, "lower_mark_eV": -6.0, "upper_mark_eV": -0.1}, "O 2p": {"electrons_per_atom": 4.9, "centre_eV": -4.28, "lower_mark_eV": -6.4, "upper_mark_eV": -2.4}}, "shares_within_0.3_eV_of_the_valence_band_top_percent": {"V 3d": 76, "O 2p": 20, "Nb 4d": 2, "the rest": 2}, "shares_within_0.3_eV_of_the_conduction_band_bottom_percent": {"V 3d": 77, "O 2p": 14, "Nb 4d": 6, "the rest": 3}, "shares_of_the_highest_filled_state_percent": {"V 3d": 77, "O 2p": 20, "Nb 4d": 3, "the rest": 1}, "shares_of_the_lowest_empty_state_percent": {"V 3d": 78, "O 2p": 12, "Nb 4d": 8, "the rest": 2}}, "structure": {"cell": {"a": 12.188, "b": 3.794, "c": 6.592, "beta": 106.46}, "sites": [["Nb", "2a", 0, 0, 0], ["V", "2a", 0.0996, 0, 0.5806], ["V", "2a", 0.2955, 0, 0.9723], ["V", "2a", 0.396, 0, 0.5442], ["O", "2a", 0.0636, 0, 0.2815], ["O", "2a", 0.1351, 0, 0.9065], ["O", "2a", 0.2496, 0, 0.6453], ["O", "2a", 0.3329, 0, 0.2887], ["O", "2a", 0.4617, 0, 0.9358], ["O", "2a", 0.5567, 0, 0.571], ["O", "2a", 0.8342, 0, 0.9838], ["O", "2a", 0.937, 0, 0.6281]], "relaxed_in": "r²SCAN+U (U = 1 eV on V)", "starting_structure": "a calculated one from the Materials Project"}, "ground_state": {"method": "r²SCAN+U", "program": "our DFT code", "energy_above_hull_meV_per_atom": 27, "magnetic_order": "antiferromagnetic"}, "notes_on_the_results": {"notes": ["The remaining notes are on the crystal's structure and ground state.", "The electrons with a U may settle in several states, and this is the lowest that a search found in this cell."]}, "run_times": {"this_property": ["Our DFT code, r²SCAN+U single point with density of states (24 atoms, 80 k-points, 720-point k-mesh for the density of states, spin-polarised): 12 min on 16 vCPUs (Intel Xeon)."]}}